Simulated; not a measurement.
{"formula": "CaCoP", "space_group": "P2_13", "property": "optical response and colour of a metal", "method": {"name": "r²SCAN", "program": "dft", "known_error": "In our tests on 21 metals, its reflectance near 633 nm missed the measured one by 4 percentage points in the median, but by 19 to 28 in copper, TiN and AuAl₂, and in an earlier test by 38 in VN."}, "notes": ["The spectrum is that of independent particles, without local fields or spin–orbit coupling. The free electrons' damping isn't calculated, but taken as 0.1 eV. The transitions between bands are smeared by 0.1 eV, and their lifetimes, which would smooth peaks and dips, are left out.", "A reflectance is a flat surface's at normal incidence, and the colour is that of its mirror reflection in daylight. They and ε are means over polarisations. The film is free-standing and has that mean ε, and the sunlight is AM1.5G. The sphere is far smaller than the wavelength, and a value for a range is a mean over photon energy. The dip is the lowest clear local minimum from 390 to 750 nm, and its place is only rough.", "The lowest plasmon is taken as the first energy at which ε₁ rises through zero with an ε₂ under 2, or under 5 if that zero is sharp. The strongest peak of energy loss can lie far higher.", "The remaining notes are on the crystal's structure and ground state.", "r²SCAN puts the magnetic metals Cr, Fe and Co too low in energy beside many of their compounds, so one that has been made can seem unstable, most of all where that element is among its competing phases."], "caution": "The crystal's structure or ground state is in some doubt; see the notes after the results.", "structure": {"cell": {"a": 5.927}, "sites": [["Ca", "4a", 0.1226, 0.1226, 0.1226], ["Co", "4a", 0.4092, 0.4092, 0.4092], ["P", "4a", 0.8375, 0.8375, 0.8375]], "relaxed_in": "r²SCAN", "starting_structure": "a calculated one from the Open Quantum Materials Database"}, "values": {"unscreened_plasma_energy_of_free_electrons_eV": 2.25, "lowest_plasmon_eV": 7.29, "interband_onset_eV": null, "reflectance_percent": {"450 nm": 55, "550 nm": 54, "633 nm": 50, "650 nm": 51}, "permittivity_at_633_nm": {"ε1": -1.5, "ε2": 14}, "dip_in_reflectance": {"wavelength_nm": 610, "reflectance_percent": 48}, "interband_ε2": {"0.5 eV": 35, "0.75 eV": 52, "1 eV": 40, "1.25 eV": 27, "1.5 eV": 24, "2 eV": 14, "3 eV": 5.3, "5 eV": 6.0}, "plasmonic_quality_−ε1/ε2_at_633_nm": 0.1, "colour_CIELAB": {"L*": 78, "a*": -4, "b*": -2, "C*": 4}, "sunlight_absorbed_by_an_opaque_piece_percent": 44, "daylight_through_a_10_nm_film_percent": 30, "absorption_of_a_small_sphere_in_water_um2_per_um3": {"400 to 700 nm": 28, "700 to 1350 nm": 6.1}, "mean_interband_ε2_from_800_to_2500_nm": 37}, "ground_state": {"method": "r²SCAN", "program": "dft", "energy_above_hull_meV_per_atom": 111, "magnetic_order": "none"}, "notes_on_the_results": {"notes": ["The mean ε₁ first rises through zero at 0.29 eV, but with an ε₂ of 48 that is too damped to count as a plasmon. The lowest zero that is sharp, or has little loss, is the plasmon at 7.29 eV.", "Up to 8 eV, the mean ε₂ of the transitions between bands has local peaks of 52 at 0.8 eV, 7.6 at 5.9 eV and 5.6 at 7.0 eV. It is already over 1 at 0.3 eV, the lowest energy that is looked at, so no onset is given. A clear window, in which it stays under 1 just above the plasmon, is looked for only where the plasmon lies under 5 eV.", "Between 0.5 and 5 eV, a small sphere of it in water absorbs with its most prominent peak at 3.07 eV, where its cross-section for each volume is 59 μm² per μm³ and ε is −1.7 + 4.9i. The sphere's plasmon needs ε₁ near −3.5 and a small ε₂.", "The remaining notes are on the crystal's structure and ground state.", "Another structure of this formula, one from Alexandria in space group P4/nmm, lies 23 meV per atom below the crystal."]}, "run_times": {"this_property": ["r²SCAN single point with independent-particle optics (12 atoms, 432 k-points, 167 bands, k·p interpolation between the k-points): 99 s on 4 vCPUs (AMD EPYC)."]}}